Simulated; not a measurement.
{"formula": "LaYAu4", "space_group": "P4/mmm", "property": "relaxed structure and formation energy", "method": {"name": "r²SCAN", "program": "dft", "known_error": "On alloys and other crystals with few anions or none in our tests, it missed measured formation enthalpies by 0.05 eV per atom and volumes by 1.5% on average. Its competing phases and elements may have used any of our builds. Put on one zero, their energies agreed within 0.13 meV per atom in nine of ten, but about one magnetic run in fifty ended in another state."}, "notes": ["A learned potential took the relaxation's first steps, and DFT finished it. No distortion of lower symmetry was looked for, except any that an order of spins or orbitals brings, so the crystal may be unstable against one.", "The values with spin–orbit coupling rest on a further run, with no atom moved. All the others leave it out.", "The hull is built from a list of measured and predicted phases of these elements, in the same method. Most of those were relaxed by a learned potential and then loosely by DFT, which in a few left the potential's cell as it was.", "In our tests the cohesive energies of 22 transition metals missed by 0.4 eV per atom on average, and a compound carries its elements' errors in proportion.", "The states at the Fermi level are averaged over about 0.1 eV.", "A label such as Au1 counts that element's sites, in the structure's order.", "The formation energy is relative to double hcp La, hcp Y (ferromagnetic in r²SCAN, unlike the real metal; the moments lower that metal by about 40 meV per Y atom) and fcc Au.", "Our list of phases has no other structure of this formula, so none was compared."], "values": {"formation_energy_eV_per_atom": -0.858, "energy_above_hull_meV_per_atom": 44, "cohesive_energy_eV_per_atom": 4.48, "band_gap_eV": 0.0, "states_at_fermi_level_per_eV_per_atom": 0.45, "unenhanced_sommerfeld_coefficient_mJ_per_K2_per_mol_of_atoms": 1.07, "density_g_per_cm3": 12.57, "volume_Å3_per_atom": 22.36, "magnetic_order": "none", "formation_energy_with_spin_orbit_eV_per_atom": -0.857, "band_gap_with_spin_orbit_eV": 0.0, "states_at_fermi_level_with_spin_orbit_per_eV_per_atom": 0.46, "dimensions_of_bonding": 3, "is_polar": false, "nearest_neighbours_Å": {"Au–Au": 2.93, "Y–Au": 2.98, "La–Au": 3.15}, "neighbours": {"La": "10 Au (8 at 3.15 and 2 at 3.16 Å) and 4 La at 3.81 Å", "Y": "10 Au (2 at 2.98 and 8 at 3.07 Å)", "Au1": "5 Au (1 at 2.93 and 4 at 3.09 Å), 4 Y at 3.07 Å and 1 La at 3.16 Å", "Au2": "1 Y at 2.98 Å, 5 Au (4 at 3.09 and 1 at 3.29 Å) and 4 La at 3.15 Å"}, "shortest_distances_of_other_pairs_Å": {"Y–Y": 3.81}, "lowest_mixture_of_other_formulas": [{"formula": "YAu2", "space_group": "I4/mmm", "share_of_atoms": 0.5, "formation_energy_eV_per_atom": -0.919, "structure_is_from": "the Materials Project"}, {"formula": "LaAu2", "space_group": "P6/mmm", "share_of_atoms": 0.5, "formation_energy_eV_per_atom": -0.885, "structure_is_by_analogy": true}], "energy_above_that_mixture_meV_per_atom": 44}, "structure": {"cell": {"a": 3.808, "c": 9.255}, "sites": [["La", "1a", 0, 0, 0], ["Y", "1d", 0.5, 0.5, 0.5], ["Au", "2g", 0, 0, 0.3417], ["Au", "2h", 0.5, 0.5, 0.1775]], "relaxed_in": "r²SCAN", "before_relaxation": {"source": "a calculated one from the Alexandria database", "space_group": "P4/mmm", "cell": {"a": 3.821, "c": 9.362}, "sites": [["La", "1a", 0, 0, 0], ["Y", "1d", 0.5, 0.5, 0.5], ["Au", "2g", 0, 0, 0.3412], ["Au", "2h", 0.5, 0.5, 0.1763]]}}, "notes_on_the_results": {"notes": ["No lower state came from starting with parallel spins."]}, "run_times": {"relaxation_and_ground_state": ["The learned potential PET-MAD, first guess at the structure, which DFT may not use (6 atoms): 12 s on 4 vCPUs (AMD EPYC).", "r²SCAN single point, 5 runs (6 atoms): from 7 s (256 k-points, light settings) to 13 s (648 k-points) on 4 vCPUs (AMD EPYC), summing to 51 s.", "r²SCAN relaxation (6 atoms, 294 k-points, 4 steps): 14 s on 4 vCPUs (AMD EPYC).", "r²SCAN relaxation (6 atoms, 648 k-points, 4 steps): 7 s on 16 vCPUs (Intel Xeon).", "r²SCAN single point with band energies (6 atoms, 300 k-points, bands at 160 k-points): 13 s on 4 vCPUs (AMD EPYC).", "r²SCAN single point with density of states (6 atoms, 128 k-points, 1,024-point k-mesh for the density of states): 15 s on 4 vCPUs (AMD EPYC).", "r²SCAN+SOC single point with density of states (6 atoms, 128 k-points, 1,024-point k-mesh for the density of states): 14 s on 16 vCPUs (AMD EPYC).", "Together these used 13 vCPU-minutes."]}}